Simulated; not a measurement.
{"formula": "Sc12Co6Sn", "space_group": "Im-3", "property": "orbital make-up of the electronic states", "method": {"name": "r²SCAN, with Löwdin's projections of the states", "program": "our DFT code", "known_error": "In our tests on 61 crystals, our DFT code and VASP agreed within 0.05 eV on a centre and 1 point on a share nine times in ten, but another choice of orbitals often changes a share by 10 to 60% of itself, and typically moves a centre by 0.1 eV, or by 0.3 for an early metal's d and 0.7 for a metal's p."}, "notes": ["Our DFT code projects the states on free atoms' orbitals, made orthogonal by Löwdin's method, and our own script averages over energy, so counts and shares are approximate.", "A shell's centre is the mean energy of the middle 80% of its filled states, over all its element's atoms, and its marks are the means around their 10% and 90% points. Its count includes its share of the bonds, so a formally empty shell has one too.", "Energies are from the Fermi level, and states are counted down to −12 eV, or −17 for Sc 3d, Sn 5s and Sn 5p. A shell may have gaps between its marks, so its centre is a mean and needn't be a level. Weight in a distant band can pull a mark far out, and the centre too.", "Densities of states are of both spins, and are converged to about 5%, except beside narrow peaks and in dips. Those at the Fermi level are averaged over about 0.1 eV, so beside a steep edge they take in its tail.", "The rest of the states lies in shells that aren't named, such as most elements' outer s, or in no orbital, as between the atoms. Most metals' empty p shells aren't projected on, so their neighbours' counts and shares take in part of that weight.", "The d shell of Sc is wide enough to take in part of the neighbours' states, so its weight in the filled states and at the Fermi level can be too high.", "These states are calculated without spin–orbit coupling, which would split Sn 5p.", "The remaining notes are on the crystal's structure and ground state.", "r²SCAN puts the magnetic metals Cr, Fe and Co too low in energy beside many of their compounds, so one that has been made can seem unstable, most of all where that element is among its competing phases.", "r²SCAN can give a metal moments that are too large, or that the real one lacks, and can choose the wrong order."], "structure": {"cell": {"a": 8.982}, "sites": [["Sc", "24g", 0, 0.198, 0.2969], ["Co", "12e", 0.1186, 0, 0.5], ["Sn", "2a", 0, 0, 0]], "relaxed_in": "r²SCAN", "starting_structure": "a calculated one from the Alexandria database"}, "values": {"filled_shells": {"Sc 3d": {"electrons_per_atom": 1.9, "centre_eV": -1.5, "lower_mark_eV": -3.2, "upper_mark_eV": -0.3}, "Co 3d": {"electrons_per_atom": 8.0, "centre_eV": -1.92, "lower_mark_eV": -3.1, "upper_mark_eV": -0.8}, "Sn 5s": {"electrons_per_atom": 1.4, "centre_eV": -7.79, "lower_mark_eV": -8.0, "upper_mark_eV": -4.8}, "Sn 5p": {"electrons_per_atom": 3.6, "centre_eV": -2.4, "lower_mark_eV": -3.8, "upper_mark_eV": -0.9}}, "states_at_the_fermi_level_per_eV_per_atom": 0.41, "mean_states_per_eV_per_atom_in_ranges_from_the_fermi_level": {"−1.5 to 0 eV": 1.17, "−0.3 to 0 eV": 0.63, "0 to 0.3 eV": 0.53, "0 to 1.5 eV": 1.09}, "shares_at_the_fermi_level_percent": {"Sc 3d": 58, "Co 3d": 21, "Sn 5p": 1, "the rest": 20}, "states_at_the_fermi_level_per_eV_per_atom_of_its_element": {"Sc 3d": 0.37, "Co 3d": 0.27, "Sn 5s": 0.004, "Sn 5p": 0.088}}, "ground_state": {"method": "r²SCAN", "program": "our DFT code", "energy_above_hull_meV_per_atom": 37, "magnetic_order": "ferrimagnetic"}, "notes_on_the_results": {"notes": ["Within 1.5 eV of the Fermi level the density of states, per eV and atom and averaged over about 0.1 eV, is highest (2.10) at −1.40 eV. It stays above half of that from −2.63 to −1.07 eV, which reaches beyond those 1.5 eV. Within 1.5 eV of the Fermi level it is lowest (0.41) at the Fermi level."]}, "run_times": {"this_property": ["Our DFT code, r²SCAN single point with density of states (19 atoms, 6×6×6 k-mesh, 11×11×11 k-mesh for the density of states, spin-polarised): 86 s on 16 vCPUs (AMD EPYC)."]}}